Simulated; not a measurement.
{"formula": "Fe4ZnAl", "space_group": "Cmcm", "property": "relaxed structure and formation energy", "method": {"name": "r²SCAN", "program": "dft", "known_error": "On magnetic metals in our tests, it missed measured formation enthalpies by 0.08 eV per atom and volumes by 2% on average. Its competing phases and elements may have used any of our builds. Put on one zero, their energies agreed within 0.13 meV per atom in nine of ten, but about one magnetic run in fifty ended in another state."}, "notes": ["A learned potential took the relaxation's first steps, and DFT finished it. No distortion of lower symmetry was looked for, except any that an order of spins or orbitals brings, so the crystal may be unstable against one.", "The hull is built from a list of measured and predicted phases of these elements, in the same method. Most of those were relaxed by a learned potential and then loosely by DFT, which in a few left the potential's cell as it was.", "In our tests the cohesive energies of 22 transition metals missed by 0.4 eV per atom on average, and a compound carries its elements' errors in proportion.", "The states at the Fermi level are averaged over about 0.1 eV.", "A label such as Fe1 counts that element's sites, in the structure's order.", "The formation energy is relative to ferromagnetic bcc Fe, hcp Zn and fcc Al.", "Our list of phases has no other structure of this formula, so none was compared.", "r²SCAN puts the magnetic metals Cr, Fe and Co too low in energy beside many of their compounds, so one that has been made can seem unstable, most of all where that element is among its competing phases. In our tests, the formation energies of CoSb, Co₂P, Zr₂Co, HfCo₂, FeGe, FeSi and Cr₃Si lay about 0.1 to 0.2 eV per atom above measured ones, but those of Pt's alloys with Cr or Fe (CrPt₃, FePt, FePt₃ and Fe₃Pt) lay about as far below.", "r²SCAN can give a metal moments that are too large, or that the real one lacks, and can choose the wrong order."], "values": {"formation_energy_eV_per_atom": -0.1, "energy_above_hull_meV_per_atom": 36, "cohesive_energy_eV_per_atom": 4.05, "band_gap_eV": 0.0, "states_at_fermi_level_per_eV_per_atom": 0.43, "unenhanced_sommerfeld_coefficient_mJ_per_K2_per_mol_of_atoms": 1.0, "density_g_per_cm3": 7.09, "volume_Å3_per_atom": 12.33, "magnetic_order": "ferromagnetic", "kind_of_order_is_decided_in_this_method": true, "net_moment_μB_per_formula_unit": 10.07, "dimensions_of_bonding": 3, "is_polar": false, "nearest_neighbours_Å": {"Fe–Fe": 2.44, "Fe–Al": 2.5, "Fe–Zn": 2.53}, "neighbours": {"Fe1": "8 Fe (2 at 2.51, 4 at 2.53 and 2 at 2.95 Å), 2 Zn at 2.59 Å and 4 Al (2 at 2.76 and 2 at 2.94 Å)", "Fe2": "8 Fe (4 at 2.44 to 2.47 and 4 at 2.94 to 2.95 Å) and 4 Zn at 2.53 Å", "Fe3": "9 Fe (5 at 2.44 to 2.53 and 4 at 2.94 to 3.01 Å), 3 Al (1 at 2.50 and 2 at 2.53 Å) and 2 Zn at 2.84 Å", "Zn": "10 Fe (4 at 2.53, 2 at 2.59 and 4 at 2.84 Å), 2 Al at 2.60 Å and 2 Zn at 2.94 Å", "Al": "12 Fe at 2.50 to 2.98 Å and 2 Zn at 2.60 Å"}, "lowest_mixture_of_other_formulas": [{"formula": "Fe3Al", "space_group": "R-3m", "share_of_atoms": 0.481, "formation_energy_eV_per_atom": -0.188, "structure_is_from": "our own calculations"}, {"formula": "Fe5Al", "space_group": "C2/m", "share_of_atoms": 0.278, "formation_energy_eV_per_atom": -0.138, "structure_is_by_analogy": true}, {"formula": "Fe4Zn9", "space_group": "I-43m", "share_of_atoms": 0.241, "formation_energy_eV_per_atom": -0.031, "structure_is_from": "the Materials Project"}], "energy_above_that_mixture_meV_per_atom": 36}, "structure": {"cell": {"a": 4.109, "b": 12.249, "c": 5.879}, "sites": [["Fe", "4c", 0, 0.174, 0.25], ["Fe", "4c", 0, 0.5014, 0.25], ["Fe", "8f", 0, 0.3397, -0.0001], ["Zn", "4a", 0, 0, 0], ["Al", "4c", 0, 0.825, 0.25]], "relaxed_in": "r²SCAN", "before_relaxation": {"source": "a calculated one from the Alexandria database", "space_group": "Cmcm", "cell": {"a": 4.078, "b": 12.257, "c": 5.889}, "sites": [["Fe", "4c", 0, 0.1745, 0.25], ["Fe", "4c", 0, 0.5011, 0.25], ["Fe", "8f", 0, 0.3397, 0.0005], ["Zn", "4a", 0, 0, 0], ["Al", "4c", 0, 0.8233, 0.25]]}}, "run_times": {"relaxation_and_ground_state": ["The learned potential PET-OMat, first guess at the structure, which DFT may not use (12 atoms): 8 s on 4 vCPUs (AMD EPYC).", "r²SCAN single point, 11 runs (12 atoms): from 14 s (72 k-points, spin-polarised) to 38 s (216 k-points, spin-polarised, light settings) on 4 vCPUs (AMD EPYC), summing to 4.5 min.", "r²SCAN single point, 21 runs (spin-polarised): from 10 s (24 atoms, 120 k-points, light settings) to 31 s (48 atoms, 60 k-points, light settings) on 16 vCPUs, summing to 5.9 min.", "r²SCAN relaxation, 7 runs (spin-polarised): from 20 s (12 atoms, 270 k-points, 7 steps) to 3.3 min (48 atoms, 80 k-points, 7 steps) on 16 vCPUs (AMD EPYC), summing to 6.6 min.", "r²SCAN single point with band energies (12 atoms, 576 k-points, bands at 261 k-points, spin-polarised): 30 s on 16 vCPUs (AMD EPYC).", "Together these used 3.8 vCPU-hours."]}}